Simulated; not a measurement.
{"formula": "Mn2P4O13", "space_group": "C222_1", "property": "Bader charges", "method": {"name": "r²SCAN+U (U = 1.7 eV on Mn), with Bader's analysis of the density", "program": "our DFT code", "known_error": "In our tests on over 100 crystals, our DFT code's and VASP's mean charges of an element differed by 0.01 e in the median, and by about 0.3 e at most, in perchlorates, where our DFT code's match a calculation with all the electrons."}, "notes": ["Sites are numbered by element in the order of the structure's list, and are given only where an element's atoms differ by 0.05 e or more.", "A Bader charge is not an oxidation state: in a salt it's usually smaller, and in an alloy it also counts how the atoms share the space.", "Our own script averages the atoms' charges, and gives any maximum of the density on a bond between two like atoms of a non-metal or metalloid to those atoms.", "The remaining notes are on the crystal's structure and ground state.", "In our tests on oxides, the gap in r²SCAN with a U missed measured ones by 0.5 eV on average, and was about as often too wide as too narrow.", "r²SCAN+U can choose the wrong magnetic order, or give one to a crystal that really has none."], "caution": "The crystal's structure or ground state is in some doubt; see the notes after the results.", "structure": {"cell": {"a": 6.969, "b": 15.646, "c": 8.225}, "sites": [["Mn", "8c", 0.219, 0.1458, 0.127], ["P", "8c", 0.2238, 0.4399, 0.2773], ["P", "8c", 0.2124, 0.3403, 0.9861], ["O", "4b", 0, 0.4401, 0.25], ["O", "8c", 0.0225, 0.3657, 0.9191], ["O", "8c", 0.1359, 0.1643, 0.3516], ["O", "8c", 0.2046, 0.0823, 0.601], ["O", "8c", 0.2082, 0.0267, 0.1756], ["O", "8c", 0.2125, 0.1291, 0.8917], ["O", "8c", 0.2178, 0.2645, 0.1004]], "relaxed_in": "r²SCAN+U (U = 1.7 eV on Mn)", "starting_structure": "a calculated one from the Materials Project"}, "values": {"mean_charges_e": {"Mn": 1.99, "P": 3.9, "O": -1.51}, "charges_of_unlike_sites_e": {"O1": -1.63, "O2": -1.54, "O3": -1.45, "O4": -1.58, "O5": -1.49, "O6": -1.46, "O7": -1.45}, "mean_basin_volumes_Å3": {"Mn": 8.3, "P": 2.8, "O": 15.0}}, "ground_state": {"method": "r²SCAN+U", "program": "our DFT code", "energy_above_hull_meV_per_atom": 40, "magnetic_order": "antiferromagnetic"}, "notes_on_the_results": {"notes": ["The remaining notes are on the crystal's structure and ground state.", "Another structure of this formula, one from the Materials Project in space group P2_1/c, lies 30 meV per atom below the crystal."]}, "run_times": {"this_property": ["Our DFT code, r²SCAN+U single point with Bader charges (76 atoms, 48 k-points, spin-polarised): 3.0 min on 16 vCPUs (AMD EPYC)."]}}